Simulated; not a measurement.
{"formula": "PtAuSn2", "space_group": "P-3m1", "property": "Mössbauer parameters", "of": {"nucleus": "197Au"}, "method": {"name": "r²SCAN", "program": "dft", "known_error": "Those of linear gold(I) were 11 to 38% too small, and those of square-planar gold(III) up to 1.9 mm/s off, most of all where the measured one is near zero."}, "notes": ["Spin–orbit coupling is left out, which can move the gradients at and beside Pt, Au and Sn. In our tests it moved some heavy elements' by next to nothing, and Bi's in Bi₂Se₃ by over half."], "structure": {"cell": {"a": 4.23, "c": 5.548}, "sites": [["Pt", "1a", 0, 0, 0], ["Au", "1b", 0, 0, 0.5], ["Sn", "2d", "1/3", "2/3", 0.2287]], "relaxed_in": "r²SCAN", "starting_structure": "a calculated one from the Open Quantum Materials Database"}, "values": {"sites": {"Au": {"isomer_shift_mm_per_s": null, "quadrupole_splitting_mm_per_s": -2.33, "Vzz_1e21_V_per_m2": -22.0, "asymmetry": 0, "Vzz_axis": "along c (towards a neighbouring Pt)"}}}, "ground_state": {"method": "r²SCAN", "program": "dft", "energy_above_hull_meV_per_atom": 12, "magnetic_order": "none"}, "notes_on_the_results": {"notes": ["The parameters are for atoms at rest. Velocities are for the γ ray of 77.3 keV. The splitting has the sign of eQVzz, for the ground level's tabulated quadrupole moment Q of +547 mb (Stone, IAEA, INDC(NDS)-0833, 2021).", "At Au the isomer shift comes out as +2.02 mm/s.", "By Löwdin's projections in the DFT code, Au's d orbitals hold 9.61 electrons, and dxy + dx²−y² − (dxz + dyz)/2 − dz² is +0.02, with z along the axis of Vzz. These counts move charge from anions to cations, so they compare only between sites with like neighbours, and to about 0.03 electron. A positive imbalance makes Vzz more positive, but uneven p orbitals, which aren't counted, often outweigh it.", "The isomer shift is against a source in Pt, from the density at the nucleus by a straight line that is fitted to the measured shifts of 12 sites. It misses those by nearly a fifth of their range, so the shift isn't given as a value."]}, "run_times": {"this_property": ["r²SCAN single point with electric field gradients (4 atoms, 13,122 k-points): 65 s on 4 vCPUs (Intel Xeon).", "r²SCAN single point with electric field gradients on a coarser k-mesh as a check (4 atoms, 5,445 k-points): 46 s on 4 vCPUs (Intel Xeon).", "r²SCAN single point (4 atoms, 2,916 k-points): 23 s on 4 vCPUs (AMD EPYC).", "Together these used 8.9 vCPU-minutes."]}}